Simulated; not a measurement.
{"formula": "KLiRuF6", "space_group": "P312", "property": "magnetocrystalline anisotropy and orbital moments", "method": {"name": "r²SCAN with spin–orbit coupling", "program": "dft", "known_error": "Our tests hardly cover such a crystal, and so don't give its error."}, "notes": ["These values belong to the calculated collinear order, which may well not be the real one, and another order would have others.", "With 4d and 5d ions we have set three insulators against measurements, whose sizes are uncertain by a factor of two or three. For SrRu₂O₆ and NaOsO₃ r²SCAN gave the measured easy axis, but a smaller size, by up to about five times, or fifteen with canting left out. For (NH₄)₂ReF₆, with rubidium standing in for its ammonium, it gave about twice the size that a powder's susceptibility suggests, and the other sign.", "The finest k-mesh has 448 points, with a smearing of 0.05 eV.", "The anisotropy is for 0 K, and includes the dipolar energy.", "The remaining notes are on the crystal's structure and ground state.", "r²SCAN can choose the wrong magnetic order, or give one to a crystal that really has none."], "caution": "Some of these results are doubtful; see the notes after them.", "values": {"anisotropy_constant_MJ_per_m3": -8.55, "anisotropy_energy_meV_per_magnetic_atom": -7.3, "easy_plane_at_right_angles_to": "c", "direction_is_clear_of_the_known_error": null, "spin_magnetisation_T": 0.17}, "structure": {"cell": {"a": 5.243, "c": 5.748}, "sites": [["K", "1a", 0, 0, 0], ["Li", "1d", "1/3", "2/3", 0.5], ["Ru", "1f", "2/3", "1/3", 0.5], ["F", "6l", 0.373, 0.014, 0.6844]], "relaxed_in": "r²SCAN", "starting_structure": "a calculated one from the Alexandria database"}, "ground_state": {"method": "r²SCAN", "program": "dft", "energy_above_hull_meV_per_atom": 20, "magnetic_order": "ferromagnetic", "kind_of_order_is_decided_in_this_method": false}, "notes_on_the_results": {"notes": ["These values may be far off, even in sign, since it is an insulator whose Ru has 3 of one spin's d orbitals, and 1 of the other's, over 80% full. In a 4d or 5d ion with four d electrons, spin–orbit coupling may really cancel the moment.", "The anisotropy is from self-consistent runs with spin–orbit coupling, since second variation fails for it. In r²SCAN, without the coupling, the spin moments within atomic spheres are Ru 1.20, F 0.06 μB. Without spin–orbit coupling, and on a rough k-mesh, the gap is about 0.7 eV. With the coupling, the narrowest in the self-consistent runs is 0.61 eV.", "The spins come out lying in the plane at right angles to c. Along c they cost 7.30 meV per magnetic atom more, so K = −8.55 MJ/m³.", "No orbital moments are given, since they come from second variation, which fails for this crystal.", "The anisotropy field 2|K|/M would be 126.2 T, but no field, magnetic hardness or energy product is given as a value where μ₀M is under 0.2 T.", "The remaining notes are on the crystal's structure and ground state.", "The magnetic order is undecided, since the lowest states are too close to rank with confidence.", "Without a U, the gap in r²SCAN of a compound with moments on an open d shell can be several times too narrow.", "The ground state leaves out spin–orbit coupling, which is strong on Ru, and can change or remove the moments, and with them the order and any gap."]}, "run_times": {"this_property": ["r²SCAN single point with force-theorem magnetic anisotropy, stopped by an error (9 atoms, 5×5×5 k-mesh, spin-polarised): 18 s on 16 vCPUs (Intel Xeon).", "r²SCAN single point (9 atoms, 5×5×5 k-mesh, spin-polarised): 34 s on 4 vCPUs (Intel Xeon).", "pymatgen, Ewald sums of magnetic dipoles: 1 s on 4 vCPUs (AMD EPYC).", "r²SCAN+SOC single point, 2 runs (9 atoms, 5×5×5 k-mesh): 2.5 to 4.2 min each on 4 vCPUs (Intel Xeon).", "r²SCAN+SOC single point, 2 runs (9 atoms, 448 k-points): 2.1 to 3.1 min each on 16 vCPUs (Intel Xeon).", "Together these used 2.0 vCPU-hours."]}}